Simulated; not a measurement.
{"formula": "Sr2Rh3As2", "space_group": "C2/m", "property": "relaxed structure and formation energy", "method": {"name": "r²SCAN", "program": "dft", "known_error": "On compounds other than oxides and halides in our tests, it missed measured formation enthalpies by 0.06 eV per atom and volumes by 1.6% on average. Its competing phases and elements may have used any of our builds. Put on one zero, their energies agreed within 0.13 meV per atom in nine of ten, but about one magnetic run in fifty ended in another state."}, "notes": ["A learned potential took the relaxation's first steps, and DFT finished it. No distortion of lower symmetry was looked for, except any that an order of spins or orbitals brings, so the crystal may be unstable against one.", "The hull is built from a list of measured and predicted phases of these elements, in the same method. Most of those were relaxed by a learned potential and then loosely by DFT, which in a few left the potential's cell as it was.", "In our tests the cohesive energies of 22 transition metals missed by 0.4 eV per atom on average, and a compound carries its elements' errors in proportion.", "The states at the Fermi level are averaged over about 0.1 eV.", "A label such as Rh1 counts that element's sites, in the structure's order.", "The formation energy is relative to fcc Sr (ferromagnetic in r²SCAN, unlike the real metal; the moments lower that metal by about 8 meV per Sr atom), fcc Rh and black As (not its usual form).", "Our list of phases has no other structure of this formula, so none was compared."], "structure": {"cell": {"a": 11.283, "b": 3.929, "c": 7.25, "beta": 114.84}, "sites": [["Sr", "4i", 0.3762, 0, 0.2387], ["Rh", "2a", 0, 0, 0], ["Rh", "4i", 0.1578, 0, 0.4187], ["As", "4i", 0.3522, 0, 0.7778]], "relaxed_in": "r²SCAN", "before_relaxation": {"source": "a calculated one from the Alexandria database", "space_group": "C2/m", "cell": {"a": 11.309, "b": 3.955, "c": 7.323, "beta": 115.12}, "sites": [["Sr", "4i", 0.3751, 0, 0.238], ["Rh", "2a", 0, 0, 0], ["Rh", "4i", 0.1548, 0, 0.421], ["As", "4i", 0.3527, 0, 0.7776]]}}, "values": {"formation_energy_eV_per_atom": -0.733, "energy_above_hull_meV_per_atom": 123, "cohesive_energy_eV_per_atom": 4.4, "band_gap_eV": 0.0, "states_at_fermi_level_per_eV_per_atom": 0.47, "unenhanced_sommerfeld_coefficient_mJ_per_K2_per_mol_of_atoms": 1.11, "density_g_per_cm3": 7.22, "volume_Å3_per_atom": 20.83, "magnetic_order": "none", "dimensions_of_bonding": 3, "is_polar": false, "nearest_neighbours_Å": {"Rh–As": 2.4, "Sr–As": 3.12}, "neighbours": {"Sr": "4 As (1 at 3.12, 2 at 3.20 and 1 at 3.24 Å) and 5 Rh (1 at 3.24, 2 at 3.29 and 2 at 3.31 Å) [1 more As at 4.03 Å]", "Rh1": "4 As at 2.64 Å, 2 Rh at 2.80 Å and 4 Sr at 3.29 Å", "Rh2": "3 As (2 at 2.40 and 1 at 2.61 Å) and 3 Rh (2 at 2.74 and 1 at 2.80 Å)", "As": "5 Rh (2 at 2.40, 1 at 2.61 and 2 at 2.64 Å) and 4 Sr (1 at 3.12, 2 at 3.20 and 1 at 3.24 Å)"}, "shortest_distances_of_other_pairs_Å": {"Sr–Sr": 3.64}, "lowest_mixture_of_other_formulas": [{"formula": "SrRhAs", "space_group": "P2_13", "share_of_atoms": 0.857, "formation_energy_eV_per_atom": -0.998, "structure_is_from": "OQMD"}, {"formula": "Rh", "share_of_atoms": 0.143}], "energy_above_that_mixture_meV_per_atom": 123}, "notes_on_the_results": {"notes": ["Through its 4 As, Sr shares edges with 3 Sr and 4 Rh, and corners with 6 Sr (Sr–As–Sr 76 to 142°) and 12 Rh. Through its 4 As, Rh1 shares edges with 6 Sr and 4 Rh, and corners with 4 Sr and 8 Rh (Rh–As–Rh 131 to 146°). Through its 3 As, Rh2 shares edges with 1 Sr and 3 Rh, and corners with 10 Sr and 6 Rh (Rh–As–Rh 110 to 146°).", "No lower state came from starting with parallel spins."]}, "run_times": {"relaxation_and_ground_state": ["The learned potential PET-MAD, first guess at the structure, which DFT may not use (7 atoms): 10 s on 4 vCPUs (Intel Xeon).", "r²SCAN single point, 4 runs (7 atoms): from 15 s (240 k-points, light settings) to 35 s (240 k-points, spin-polarised, light settings) on 4 vCPUs (Intel Xeon), summing to 96 s.", "r²SCAN single point (7 atoms, 720 k-points): 11 s on 16 vCPUs (Intel Xeon).", "r²SCAN relaxation (7 atoms, 288 k-points, 6 steps): 9 s on 16 vCPUs (AMD EPYC).", "r²SCAN single point with band energies (7 atoms, 300 k-points, bands at 424 k-points): 7 s on 16 vCPUs (AMD EPYC).", "Together these used 14 vCPU-minutes."]}}